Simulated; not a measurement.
{"formula": "ScHfCoRu", "space_group": "F-43m", "property": "relaxed structure and formation energy", "method": {"name": "r²SCAN", "program": "dft", "known_error": "On magnetic metals in our tests, it missed measured formation enthalpies by 0.08 eV per atom and volumes by 2% on average. Its competing phases and elements may have used any of our builds. Put on one zero, their energies agreed within 0.13 meV per atom in nine of ten, but about one magnetic run in fifty ended in another state."}, "notes": ["A learned potential took the relaxation's first steps, and DFT finished it. No distortion of lower symmetry was looked for, except any that an order of spins or orbitals brings, so the crystal may be unstable against one.", "The values with spin–orbit coupling rest on a further run, with no atom moved and the spins started along c. All the others leave it out.", "The hull is built from a list of measured and predicted phases of these elements, in the same method. Most of those were relaxed by a learned potential and then loosely by DFT, which in a few left the potential's cell as it was.", "In our tests the cohesive energies of 22 transition metals missed by 0.4 eV per atom on average, and a compound carries its elements' errors in proportion.", "The states at the Fermi level are averaged over about 0.1 eV.", "Our list of phases has no other structure of this formula, so none was compared.", "r²SCAN puts the magnetic metals Cr, Fe and Co too low in energy beside many of their compounds, so one that has been made can seem unstable, most of all where that element is among its competing phases. In our tests, the formation energies of CoSb, Co₂P, Zr₂Co, HfCo₂, FeGe, FeSi and Cr₃Si lay about 0.1 to 0.2 eV per atom above measured ones, but those of Pt's alloys with Cr or Fe (CrPt₃, FePt, FePt₃ and Fe₃Pt) lay about as far below.", "r²SCAN can give a metal moments that are too large, or that the real one lacks, and can choose the wrong order."], "caution": "Some of these results are doubtful; see the notes after them.", "structure": {"cell": {"a": 6.364}, "sites": [["Sc", "4a", 0, 0, 0], ["Hf", "4b", 0.5, 0.5, 0.5], ["Co", "4c", 0.25, 0.25, 0.25], ["Ru", "4d", 0.75, 0.75, 0.75]], "relaxed_in": "r²SCAN", "before_relaxation": {"source": "a calculated one from the Alexandria database", "space_group": "F-43m", "cell": {"a": 6.367}, "sites": [["Sc", "4a", 0, 0, 0], ["Hf", "4b", 0.5, 0.5, 0.5], ["Co", "4c", 0.25, 0.25, 0.25], ["Ru", "4d", 0.75, 0.75, 0.75]]}}, "values": {"formation_energy_eV_per_atom": -0.569, "energy_above_hull_meV_per_atom": 22, "cohesive_energy_eV_per_atom": 5.92, "band_gap_eV": 0.0, "states_at_fermi_level_per_eV_per_atom": 0.29, "unenhanced_sommerfeld_coefficient_mJ_per_K2_per_mol_of_atoms": 0.69, "density_g_per_cm3": 9.88, "volume_Å3_per_atom": 16.11, "magnetic_order": "antiferromagnetic", "kind_of_order_is_decided_in_this_method": true, "net_moment_μB_per_formula_unit": 0.0, "formation_energy_with_spin_orbit_eV_per_atom": -0.573, "band_gap_with_spin_orbit_eV": 0.0, "states_at_fermi_level_with_spin_orbit_per_eV_per_atom": 0.29, "dimensions_of_bonding": 3, "is_polar": false, "nearest_neighbours_Å": {"Hf–Co": 2.76, "Sc–Co": 2.76, "Sc–Ru": 2.76}, "neighbours": {"Sc": "4 Co at 2.76 Å, 4 Ru at 2.76 Å and 6 Hf at 3.18 Å", "Hf": "4 Co at 2.76 Å, 4 Ru at 2.76 Å and 6 Sc at 3.18 Å", "Co": "4 Sc at 2.76 Å, 4 Hf at 2.76 Å and 6 Ru at 3.18 Å", "Ru": "4 Sc at 2.76 Å, 4 Hf at 2.76 Å and 6 Co at 3.18 Å"}, "lowest_mixture_of_other_formulas": [{"formula": "Sc3HfCo4", "space_group": "Pmmm", "share_of_atoms": 0.5, "formation_energy_eV_per_atom": -0.345, "structure_is_from": "Alexandria"}, {"formula": "ScHf3Ru4", "space_group": "Pmmm", "share_of_atoms": 0.5, "formation_energy_eV_per_atom": -0.836, "structure_is_from": "Alexandria"}], "energy_above_that_mixture_meV_per_atom": 22}, "notes_on_the_results": {"notes": ["The formation energy is relative to hcp Sc (ferromagnetic in r²SCAN, unlike the real metal; the moments lower that metal by about 40 meV per Sc atom), hcp Hf, ferromagnetic fcc Co (lower in r²SCAN than its usual form) and hcp Ru.", "In its magnetic order, a distortion strains the crystal by up to 0.2%, which is averaged out in the structure that is given.", "Its electrons could fill whole bands, but these overlap the next by at least 0.99 eV."]}, "run_times": {"relaxation_and_ground_state": ["The learned potential PET-OMat, first guess at the structure, which DFT may not use (4 atoms): 6 s on 4 vCPUs (AMD EPYC).", "r²SCAN single point, 8 runs: from 8 s (4 atoms, 8×8×8 k-mesh, light settings) to 97 s (8 atoms, 640 k-points, spin-polarised) on 4 vCPUs (Intel Xeon), summing to 4.2 min.", "r²SCAN relaxation (4 atoms, 9×9×9 k-mesh, spin-polarised, 5 steps): 26 s on 4 vCPUs (Intel Xeon).", "r²SCAN relaxation, 2 runs (spin-polarised, 4 steps): 27 s (4 atoms, 15×15×15 k-mesh) and 38 s (8 atoms, 640 k-points) on 16 vCPUs (Intel Xeon).", "r²SCAN single point with band energies (8 atoms, 640 k-points, bands at 186 k-points, spin-polarised): 43 s on 16 vCPUs (Intel Xeon).", "r²SCAN single point with density of states (8 atoms, 245 k-points, 1,960-point k-mesh for the density of states, spin-polarised): 17 s on 16 vCPUs (Intel Xeon).", "r²SCAN+SOC single point with density of states (8 atoms, 245 k-points, 1,960-point k-mesh for the density of states): 39 s on 16 vCPUs (Intel Xeon).", "Together these used 62 vCPU-minutes."]}}